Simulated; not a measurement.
{"material": "amorphous Ta₆₀Zr₃₄Te₆ oxide", "family": "optical oxide films and glasses", "design": {"base": "Ta", "second": "Zr", "second_percent": 34, "third": "Te", "third_percent": 6, "fourth": null, "fourth_percent": 0}, "nominal_atomic_percent": {"O": 69.7, "Ta": 18.18, "Te": 1.82, "Zr": 10.3}, "method": "One cell of this glass, which learned potentials quenched from the melt and DFT then relaxed. One cell's values scatter about the glass's. Springs kept the hot anions from pairing. So fast a quench leaves more disorder than a real glass has, and the composition may really crystallise or unmix. VASP then calculated the cells in r²SCAN+rVV10 at one k-point, without spin. A cell counts as relaxed if no force is over 0.15 eV/Å. A learned potential proposes how the ions follow a strain or a field, and directions in which it slides are pinned. That can leave one cell's modulus a fifth too high. The moduli are Voigt's averages, an upper bound. Neighbours are counted within 1.32 times the cation's usual distance to its three nearest anions, and their means are over the cations. The mean bond length averages each kind of bond's median. The formation energy is from the elements' crystals and molecules, whose runs had their own cutoff and k-meshes, with no correction. The electrons' responses are plain r²SCAN's. The spectrum is of independent electrons on a finer mesh, with the empty bands raised by HSE06's shift. Tauc's line is fitted where α is 30,000 to 200,000 per cm, and no gap is given where it ends well below the cells' lowest transitions. The index is at 633 nm, from ε∞ in a finite field, with that spectrum's dispersion.", "check_against_measurements": {"summary": "Against measurements on dense films and bulk glasses of oxides and oxynitrides, this method's mean error, and its root-mean-square error in a change, were: density 1% low and 5% (45 cases); Young's modulus 18% low and 21% (29 cases); index 1% high and 3% (34 cases); dielectric constant κ 3% low and 37% (76 cases); Tauc gap 13% low and 23% (31 cases, and 1 with no value). Over amorphous materials of all sorts, they were 1% high and 2% for 50 bond lengths, and 1% high and 13% for 53 coordination numbers. No formation energy or thermal conductivity was compared.", "properties": {"density": {"bar": "met", "least_change_taken_as_resolved": "12%"}, "Young's modulus": {"bar": "missed, with an error in a change of 21% (23% among films), against a bar of 11% and 64% for predicting no change", "least_change_taken_as_resolved": "26%"}, "refractive index": {"bar": "missed, with an error in a change of 4.1% among films, against a bar of 3.5% and 19% for predicting no change", "least_change_taken_as_resolved": "7%"}, "dielectric constant κ": {"bar": "missed, with an error in a change of 37% (45% among films), against a bar of 15% and 90% for predicting no change", "least_change_taken_as_resolved": "57%"}, "Tauc gap": {"bar": "missed, with an error in a change of 23%, against a bar of 9% and 39% for predicting no change", "least_change_taken_as_resolved": "26%"}, "mean bond length": {"bar": "missed, with an error in a change of 2.7% among films, against a bar of 2% and 22% for predicting no change", "least_change_taken_as_resolved": "4%"}, "mean coordination number": {"bar": "missed, with an error in a change of 13% (15% among films), against a bar of 10% and 69% for predicting no change", "least_change_taken_as_resolved": "17%"}}}, "known_limit": "In the comparison with measurements, five of nine films with much La or Zr had a calculated κ of 1.6 to 1.8 times the measured one, though two of LaLuO₃ had a third too little. So a rise in κ that comes from adding either may not be real.", "atoms_in_the_cell": {"O": 69, "Ta": 18, "Te": 2, "Zr": 10}, "density_g_per_cm3": 6.929, "youngs_modulus_gpa": 112.23, "mean_coordination": 5.8, "mean_bond_length_angstrom": 2.023, "formation_energy_ev_per_atom": -3.116, "static_dielectric_constant": 17.884, "refractive_index": 2.139, "tauc_gap_ev": 4.717, "bulk_modulus_gpa": 87.836, "shear_modulus_gpa": 43.6, "electronic_dielectric_constant": 4.392, "hse06_gap_between_levels_at_gamma_ev": 4.579, "failures": [], "structure_from_the_learned_potential": {"cubic_cell_side_angstrom": 11.122, "positions_angstrom": {"O": [[5.565, 8.664, 0.67], [4.638, 1.792, 6.233], [7.29, 3.022, 0.709], [9.041, 9.733, 2.781], [8.801, 8.228, 0.363], [3.904, 1.301, 3.474], [7.095, 2.64, 7.245], [2.379, 8.928, 7.38], [6.627, 9.991, 3.502], [4.924, 7.61, 7.5], [0.189, 1.799, 0.956], [9.312, 1.973, 4.506], [0.129, 10.192, 6.756], [8.469, 2.745, 9.659], [9.878, 6.918, 6.718], [8.975, 4.771, 5.119], [4.389, 5.62, 5.757], [9.628, 1.559, 7.05], [2.703, 8.274, 0.314], [4.677, 9.6, 9.371], [3.938, 9.735, 2.38], [5.32, 5.787, 0.096], [3.505, 3.239, 10.98], [2.353, 10.532, 9.811], [5.749, 3.647, 4.634], [0.551, 3.048, 7.009], [2.074, 5.26, 10.96], [3.635, 4.862, 3.082], [7.374, 8.245, 6.666], [5.706, 3.992, 9.257], [9.58, 3.79, 2.132], [6.453, 4.987, 2.651], [4.972, 0.496, 0.603], [7.083, 7.457, 2.188], [4.774, 7.364, 3.611], [10.245, 0.448, 9.327], [0.725, 9.169, 2.613], [7.952, 5.265, 9.984], [8.954, 10.503, 5.318], [7.133, 5.587, 7.418], [5.0, 10.37, 7.072], [1.828, 6.481, 6.828], [0.692, 7.623, 9.169], [2.627, 3.299, 5.021], [2.259, 0.089, 1.126], [6.807, 0.783, 5.343], [1.198, 2.108, 9.684], [0.091, 3.493, 4.399], [1.384, 3.543, 2.297], [2.566, 0.808, 7.457], [9.383, 4.024, 7.617], [7.718, 11.099, 10.799], [7.116, 6.412, 4.62], [6.788, 1.441, 3.006], [0.47, 8.034, 5.128], [10.632, 9.897, 0.261], [7.469, 10.703, 7.824], [9.597, 9.167, 8.27], [9.712, 7.065, 3.061], [5.569, 1.276, 9.031], [9.306, 0.959, 2.347], [3.348, 4.269, 8.025], [10.604, 3.894, 10.521], [0.982, 1.028, 3.413], [7.131, 8.34, 9.529], [8.454, 5.719, 1.067], [2.429, 9.974, 4.497], [3.489, 6.421, 9.304], [0.177, 7.153, 0.848]], "Ta": [[10.068, 8.474, 1.877], [8.145, 0.131, 3.712], [1.521, 7.083, 10.729], [6.123, 1.008, 7.273], [9.933, 3.237, 5.843], [8.781, 4.026, 0.242], [4.201, 4.788, 10.14], [3.257, 10.31, 8.1], [9.535, 10.748, 7.07], [3.522, 6.181, 7.348], [5.222, 5.479, 3.959], [7.489, 4.045, 8.493], [2.573, 0.09, 3.003], [5.53, 1.873, 4.351], [5.663, 8.687, 2.602], [10.613, 2.203, 2.816], [8.133, 6.581, 6.233], [6.135, 8.922, 8.001]], "Te": [[1.854, 4.552, 3.85], [1.796, 8.272, 3.901]], "Zr": [[1.466, 3.36, 0.182], [0.706, 0.248, 10.762], [3.911, 9.97, 0.196], [6.428, 1.413, 10.893], [2.608, 2.715, 6.931], [10.458, 2.506, 8.822], [8.945, 9.748, 10.119], [7.019, 7.03, 0.158], [8.344, 5.555, 3.111], [0.33, 8.159, 7.229]]}}, "structure_relaxed_by_dft": {"cubic_cell_side_angstrom": 10.983, "positions_angstrom": {"O": [[5.543, 8.631, 0.607], [4.558, 1.789, 6.185], [7.264, 3.066, 0.723], [8.975, 9.66, 2.81], [8.677, 8.212, 0.398], [3.782, 1.282, 3.44], [7.059, 2.539, 7.19], [2.538, 8.38, 7.191], [6.543, 9.916, 3.447], [4.953, 7.387, 7.471], [0.129, 1.775, 0.894], [9.154, 1.988, 4.429], [0.287, 9.999, 6.755], [8.468, 2.736, 9.561], [9.688, 6.726, 6.752], [8.796, 4.735, 5.028], [3.933, 5.734, 5.561], [9.593, 1.57, 6.934], [2.72, 8.202, 0.413], [4.608, 9.463, 9.163], [3.88, 9.653, 2.322], [5.269, 5.779, 10.913], [3.544, 3.119, 10.812], [2.296, 10.276, 9.573], [5.634, 3.708, 4.723], [0.605, 3.053, 6.949], [2.193, 5.161, 0.002], [3.59, 4.699, 2.967], [7.33, 8.128, 6.48], [5.731, 3.711, 9.337], [9.51, 3.825, 2.119], [6.305, 4.911, 2.553], [4.89, 0.565, 0.617], [6.987, 7.353, 2.166], [4.634, 7.303, 3.499], [10.113, 0.426, 9.132], [0.794, 9.134, 2.631], [7.912, 5.26, 9.817], [8.903, 10.447, 5.291], [6.884, 5.456, 7.307], [4.935, 10.145, 6.861], [1.449, 6.123, 6.935], [0.697, 7.655, 9.181], [2.617, 3.22, 5.005], [2.222, 0.14, 1.062], [6.664, 0.784, 5.24], [1.278, 2.05, 9.524], [0.109, 3.478, 4.363], [1.376, 3.428, 2.315], [2.533, 0.669, 7.262], [9.281, 4.03, 7.517], [7.518, 0.133, 10.587], [6.91, 6.331, 4.554], [6.66, 1.545, 2.964], [0.484, 7.874, 5.099], [10.464, 9.826, 0.284], [7.411, 10.565, 7.741], [9.476, 9.011, 8.174], [9.592, 7.017, 3.091], [5.302, 1.169, 8.867], [9.118, 1.006, 2.254], [3.464, 4.286, 7.956], [10.614, 3.923, 10.368], [0.889, 0.961, 3.404], [7.094, 8.246, 9.387], [8.418, 5.725, 1.022], [2.47, 9.791, 4.515], [3.243, 6.394, 9.227], [0.241, 7.057, 0.941]], "Ta": [[9.978, 8.408, 1.868], [8.043, 0.192, 3.685], [1.596, 6.991, 10.654], [6.044, 0.942, 7.185], [9.829, 3.215, 5.777], [8.77, 4.021, 0.237], [4.1, 4.708, 9.946], [3.199, 10.008, 7.864], [9.552, 10.607, 7.034], [3.245, 6.288, 7.244], [5.122, 5.434, 3.89], [7.4, 3.981, 8.416], [2.488, 0.025, 2.971], [5.398, 1.93, 4.287], [5.589, 8.615, 2.534], [10.48, 2.186, 2.77], [7.99, 6.375, 6.144], [6.124, 8.758, 7.823]], "Te": [[1.874, 4.488, 3.836], [1.812, 8.115, 3.886]], "Zr": [[1.514, 3.269, 0.23], [0.725, 0.204, 10.578], [3.892, 9.899, 0.123], [6.218, 1.599, 10.703], [2.662, 2.644, 6.914], [10.407, 2.525, 8.695], [8.745, 9.721, 9.991], [6.955, 6.959, 0.106], [8.205, 5.54, 3.037], [0.258, 7.913, 7.21]]}}, "run_times": ["melt and quench on the learned potential PET-MAD-S 1.6 (with VASP's single points, to correct its pressure), 6 runs (99 atoms): 6,226 to 6,642 s each on 4 vCPUs (AMD EPYC).", "r²SCAN+rVV10 relaxation in VASP, 6 runs (99 atoms): 352 to 3,402 s each on 16 vCPUs (AMD EPYC, Intel Xeon).", "r²SCAN response to a field in VASP, 4 runs (99 atoms): 1,950 to 2,054 s each on 16 vCPUs (AMD EPYC, Intel Xeon).", "r²SCAN+rVV10 force constants in VASP, 4 runs (99 atoms): 549 to 805 s each on 16 vCPUs (AMD EPYC, Intel Xeon).", "r²SCAN+rVV10 elastic constants in VASP, 6 runs (99 atoms): 1,025 to 1,833 s each on 16 vCPUs (AMD EPYC, Intel Xeon).", "HSE06 levels in VASP, 4 runs (99 atoms): 171 to 425 s each on 16 vCPUs (AMD EPYC, Intel Xeon).", "r²SCAN optical spectrum in VASP, 4 runs (99 atoms): 807 to 1,330 s each on 16 vCPUs (AMD EPYC)."]}